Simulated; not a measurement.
{"formula": "Rb2TeI6", "space_group": "Fm-3m", "property": "relaxed structure and ground state", "method": {"name": "MS2", "program": "VASP 6.6.1", "in_general": "The crystal is relaxed with density functional theory in VASP, a plane-wave PAW code, using MS2, a meta-GGA functional, with spin. DFT starts from a learned potential's guess (PET-MAD or PET-OMat) where that lies near the starting structure, and from the starting structure too where the guess goes far. A few collinear magnetic orders are tried wherever a moment survives, and the relaxation keeps the starting symmetry unless such an order lowers it. All this is at 0 K, for perfectly ordered crystals, without zero-point energy, spin–orbit coupling, a Hubbard U or long-range dispersion forces. VASP gives the energies, forces and stresses, and our own optimiser moves the atoms and the cell, with the stress corrected for the finite cutoff. In our tests, runs on one structure settled in states up to 0.17 eV per atom apart, and volumes were up to 8% too small.", "caveats": ["Spin–orbit coupling, which is left out, may narrow this gap. In our tests on 207 iodides, pooled over methods from PBE and r²SCAN to hybrids and G₀W₀, it took 0.2 eV off the gap in the median, and up to 0.5."]}, "values": {"volume_Å3_per_atom": 44.72, "density_g_per_cm3": 4.37, "formation_energy_eV_per_atom": -0.803, "band_gap_eV": 1.45, "least_direct_gap_eV": 1.77, "magnetic_order": "none"}, "structure": {"cell": {"a": 11.72}, "sites": [["Rb", "8c", 0.25, 0.25, 0.25], ["Te", "4a", 0, 0, 0], ["I", "24e", 0.25, 0, 0]], "relaxed_in": "MS2", "starting_structure": "a calculated one from the Materials Cloud three-dimensional crystals database, as copied in the data set Massive Atomic Diversity", "before_relaxation": {"space_group": "Fm-3m", "cell": {"a": 11.494}, "sites": [["Rb", "8c", 0.25, 0.25, 0.25], ["Te", "4a", 0, 0, 0], ["I", "24e", 0.2546, 0, 0]]}}, "notes_on_the_results": {"notes": ["Relaxed Rb₂TeI₆: space group Fm-3m, 9 atoms in the primitive cell, 44.72 Å³ per atom, 4.37 g/cm³", "Neighbours: Rb has 12 I at 4.14 Å [RbI₁₂ cuboctahedron]. Te has 6 I at 2.93 Å [TeI₆ octahedron]. I has 1 Te at 2.93 Å and 4 Rb at 4.14 Å.", "Formation energy: −0.803 eV per atom, from bcc Rb (space group Im-3m), trigonal Te (space group P3_121) and solid I₂ (space group Cmce).", "Magnetism: no moments survive from a start with parallel spins.", "Band gap (MS2): 1.45 eV, indirect, from X to L. The least direct gap is 1.77 eV, at L. Spin–orbit coupling, which is left out, may narrow this gap. In our tests on 207 iodides, pooled over methods from PBE and r²SCAN to hybrids and G₀W₀, it took 0.2 eV off the gap in the median, and up to 0.5."]}, "run_times": {"this_calculation": ["VASP, MS2 single point (9 atoms, 16 k-points, spin-polarised, light settings): 2.3 min on 4 vCPUs (AMD EPYC).", "The learned potential PET-OMat, finite-difference Hessian to precondition DFT's relaxation, 2 runs (9 atoms): 9 to 12 s each on 4 vCPUs.", "VASP, MS2 relaxation, 2 runs (9 atoms, 3 steps): 3.5 min (16 k-points) and 5.8 min (4×4×4 k-mesh) on 4 vCPUs (AMD EPYC).", "VASP, MS2 single point with band energies (9 atoms, 3×3×3 k-mesh, bands at 58 k-points): 8.4 min on 4 vCPUs (AMD EPYC).", "Together these used 82 vCPU-minutes."]}}